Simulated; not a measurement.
{"material": "amorphous SiO₂/largely crystalline HfO₂ with an oxide layer of 75% Yb and 25% Ta", "family": "dipole layers between amorphous silica and largely crystalline hafnia", "design": {"dopant": "Yb", "codopant": "Ta", "share": 25}, "added_cations_1e14_per_cm2": {"Ta": 1.81, "Yb": 5.44}, "method": "Learned potentials made this structure. NEP89 quenched the two films, and PET-MAD relaxed them, and then, with every mass set to 25 u, melted the middle of the stack at 5000 K, held it at 3200 K for 4.5 ps, cooled it to 1400 K in 9 ps and then to 100 K, and relaxed it. r²SCAN in VASP at 420 eV (PAW, Γ point, dipole correction) then relaxed it for up to 12 steps, towards 0.12 eV/Å. Atoms tagged 0 stayed where the potentials put them, and those tagged 2 moved as one body. A threshold shift is the vacuum step of a blank, which is the same stack with a layer of HfO₂, less this stack's. The learned potential is poor for open 4f shells, so it melted Lu in place of Yb, and only the DFT relaxation tells the two apart. There Yb is trivalent, with its 4f electrons held in the core, so their levels are left out of the gap. Our DFT code has no PAW file of Eu, Gd or Yb with 4f in the core, so VASP calculated these cells. The undoped ones are our DFT code's.", "check_against_measurements": "This method missed its check: for six elements, differences between mean shifts were 0.32 V off, where 0.25 was allowed and predicting no change gives 0.44. That supports a large change's direction, and not its size. The other quantities are unchecked. No measured shift was compared for Yb.", "limits": "There is no silicon channel, gate metal or fixed charge, and the layer was put at the interface by hand. The potentials have no explicit long-range electrostatics. PET-MAD's energies favour large dipoles more than r²SCAN's do, so it probably exaggerates differences between layers. The slab's free faces can set its gap. The melt's height is fixed by an assumed volume for each oxide, which the added thickness mostly repeats.", "note": "This is one small glass. Its step scatters from glass to glass by 0.6 to 1.2 V, depending on the layer, so only the mean of many is a prediction. A state's shares are of its weight inside VASP's PAW spheres, and another division would give other shares.", "zero_of_the_shifts": "The blank only adds HfO₂ to HfO₂, which should shift nothing, yet its vacuum step lies 0.26 ± 0.05 V from that of the stack with no layer, for an unknown cause. So the zero of these shifts is unsure by about that much, and those from the blank were mostly more negative than the measured ones.", "threshold_shift_of_all_cells_V": {"mean": 0.003, "standard_error": 0.075, "cells": 128, "mean_from_the_stack_with_no_layer": 0.268}, "r2SCAN": {"vacuum_step_hafnia_less_silica_eV": -1.874, "slab_gap_eV": 3.484, "highest_filled_state_shares": {"O": 0.93, "Si": 0.01, "Hf": 0.02, "Yb": 0.03, "Ta": 0.01}, "lowest_empty_state_shares": {"O": 0.14, "Si": 0.0, "Hf": 0.86, "Yb": 0.0, "Ta": 0.0}, "threshold_shift_V": 0.35, "largest_force_left_eV_per_angstrom": 0.203, "dopants": {"Ta": {"effective_coordination_number": 4.65, "oxygen_bond_angstrom": 1.923, "share_of_its_oxygens_on_Si": 0.44, "share_of_its_oxygens_on_Hf": 0.44}, "Yb": {"effective_coordination_number": 5.19, "oxygen_bond_angstrom": 2.196, "share_of_its_oxygens_on_Si": 0.36, "share_of_its_oxygens_on_Hf": 0.68}}, "Si_O_Si_bridges": 40, "oxygens_on_one_Si": 16, "O_O_bonds": 0}, "structure_from_the_learned_potentials": {"cell_angstrom": [10.5, 10.5, 29.0], "elements": "O Si Si O O O Si O O O O Si O Si Si O Si Si O O O Si Si O O O O O O O O O Si O O O Si Si O O O Si O O O O Si O Si O Si O O O O Si O O Si Si O O Si Si O O Si O Si O O O Hf O O Hf O O Hf O O O Hf Hf Hf O O Hf O O Hf O O Hf O O O Hf O O O O O O Hf Hf O O O O O O O O O O O Hf Hf O O O O O O Hf Hf O O Hf O O Hf Hf Hf O O O O Hf O Hf Hf Hf O Yb Yb O O O O Ta O Yb O Yb O O O Yb O O Yb Ta O O", "tags": "1101111001111010111110111011011110010100000000110000011001111100100100001221221122211221221112221111111221112112122212211121221222112222211112211111111111111111111111", "positions_angstrom": [[1.432, 2.492, 9.631], [1.946, 8.215, 9.29], [0.545, 3.571, 8.753], [0.876, 0.209, 11.285], [10.357, 4.492, 9.871], [0.609, 2.646, 12.192], [7.462, 2.158, 13.868], [4.433, 6.752, 5.166], [5.133, 9.379, 5.662], [9.617, 1.656, 10.106], [4.769, 5.356, 9.403], [9.568, 5.6, 10.729], [6.036, 9.93, 15.562], [8.955, 9.348, 6.802], [1.638, 3.581, 13.079], [5.259, 4.156, 5.222], [10.454, 9.346, 11.279], [7.231, 9.642, 14.453], [10.213, 8.695, 12.756], [4.87, 1.995, 9.903], [8.377, 5.051, 11.692], [8.358, 6.497, 8.056], [4.28, 9.068, 10.907], [7.337, 2.665, 12.285], [1.84, 6.984, 19.113], [4.256, 7.725, 7.603], [8.872, 6.555, 9.588], [0.042, 6.236, 11.801], [6.817, 6.023, 7.979], [6.165, 5.873, 14.891], [9.038, 9.7, 10.558], [8.369, 9.141, 15.532], [5.715, 0.734, 9.368], [9.848, 2.943, 7.778], [9.446, 10.3, 8.016], [4.83, 7.595, 11.194], [4.066, 5.213, 5.6], [0.549, 1.745, 10.862], [5.896, 3.523, 7.632], [5.955, 1.586, 5.706], [10.474, 4.151, 5.489], [6.244, 3.152, 6.086], [1.408, 8.662, 7.839], [2.59, 8.597, 5.598], [10.284, 9.016, 5.877], [8.441, 7.936, 7.376], [7.12, 4.079, 11.563], [8.792, 2.832, 14.522], [6.064, 0.06, 6.32], [7.864, 3.404, 5.899], [1.165, 8.214, 6.306], [2.559, 4.74, 5.152], [1.379, 4.453, 7.655], [7.337, 0.925, 9.312], [3.534, 9.619, 12.25], [1.242, 4.994, 6.104], [0.971, 6.608, 6.135], [2.521, 6.661, 9.205], [3.037, 8.758, 13.535], [8.831, 0.386, 9.449], [5.48, 10.019, 10.41], [6.878, 4.009, 9.924], [9.262, 3.897, 6.564], [3.867, 6.323, 8.393], [3.152, 9.16, 9.73], [5.434, 0.229, 7.82], [4.122, 8.143, 6.005], [0.738, 8.29, 10.333], [6.134, 4.733, 8.693], [9.126, 5.378, 7.206], [7.634, 10.082, 6.163], [3.843, 5.244, 7.199], [1.923, 3.319, 19.944], [5.606, 7.751, 22.031], [5.605, 10.474, 21.838], [7.259, 9.664, 17.295], [9.106, 7.75, 22.03], [7.358, 5.264, 23.792], [9.874, 4.187, 15.507], [3.512, 4.465, 19.519], [9.108, 10.474, 21.838], [0.355, 2.824, 23.843], [9.106, 3.972, 23.419], [9.084, 3.02, 19.812], [3.833, 0.856, 18.536], [3.855, 5.265, 23.793], [9.104, 2.5, 22.03], [2.198, 8.799, 19.91], [3.855, 8.073, 23.845], [7.355, 2.823, 23.848], [7.756, 6.907, 15.379], [9.149, 2.39, 18.023], [5.391, 2.272, 18.146], [9.107, 9.221, 23.421], [0.356, 8.073, 23.844], [0.357, 0.015, 23.795], [9.607, 7.216, 18.442], [0.862, 6.95, 17.272], [2.074, 10.014, 18.317], [5.181, 9.663, 18.032], [0.224, 4.244, 19.779], [5.627, 5.382, 18.032], [0.336, 8.914, 20.458], [0.355, 5.265, 23.793], [2.106, 3.971, 23.419], [3.809, 6.112, 18.45], [7.342, 7.365, 20.206], [3.888, 2.001, 20.279], [7.356, 0.014, 23.795], [4.211, 7.361, 19.995], [8.163, 5.111, 16.509], [9.108, 5.224, 21.835], [7.577, 0.509, 13.68], [2.107, 10.474, 21.838], [5.606, 5.225, 21.837], [5.606, 2.5, 22.032], [7.1, 7.71, 17.236], [5.606, 3.971, 23.42], [7.355, 6.636, 22.319], [2.459, 9.656, 14.707], [3.66, 4.006, 16.362], [2.221, 2.271, 18.219], [2.106, 2.499, 22.03], [7.251, 1.896, 20.307], [3.856, 2.824, 23.846], [3.856, 1.384, 22.321], [5.728, 3.199, 19.811], [7.356, 8.073, 23.847], [2.105, 5.225, 21.836], [2.106, 9.221, 23.42], [0.565, 5.131, 16.886], [9.285, 9.915, 18.037], [0.355, 6.635, 22.318], [5.607, 9.221, 23.421], [0.354, 1.385, 22.32], [2.106, 7.751, 22.028], [3.856, 0.015, 23.796], [7.476, 4.28, 19.657], [0.528, 7.575, 15.385], [9.062, 8.714, 19.693], [7.272, 9.772, 19.411], [7.355, 1.385, 22.321], [3.855, 6.636, 22.319], [5.614, 8.947, 20.09], [2.127, 7.458, 13.085], [4.237, 3.717, 10.879], [3.939, 9.134, 16.103], [0.345, 1.661, 20.158], [6.22, 2.615, 14.766], [0.675, 2.493, 16.133], [9.241, 6.042, 14.354], [0.335, 7.048, 13.552], [0.814, 4.659, 14.003], [5.518, 6.809, 13.0], [5.716, 4.714, 12.09], [5.834, 4.116, 16.163], [7.05, 8.199, 13.674], [3.534, 0.961, 16.44], [3.064, 7.238, 16.936], [0.25, 1.039, 17.933], [3.896, 9.95, 20.132], [2.685, 4.209, 12.049], [7.718, 5.996, 18.502], [2.589, 2.534, 16.004], [2.496, 2.627, 14.115], [4.333, 8.025, 14.234]]}, "structure_after_r2SCAN": {"cell_angstrom": [10.5, 10.5, 29.0], "elements": "O Si Si O O O Si O O O O Si O Si Si O Si Si O O O Si Si O O O O O O O O O Si O O O Si Si O O O Si O O O O Si O Si O Si O O O O Si O O Si Si O O Si Si O O Si O Si O O O Hf O O Hf O O Hf O O O Hf Hf Hf O O Hf O O Hf O O Hf O O O Hf O O O O O O Hf Hf O O O O O O O O O O O Hf Hf O O O O O O Hf Hf O O Hf O O Hf Hf Hf O O O O Hf O Hf Hf Hf O Yb Yb O O O O Ta O Yb O Yb O O O Yb O O Yb Ta O O", "tags": "1101111001111010111110111011011110010100000000110000011001111100100100001221221122211221221112221111111221112112122212211121221222112222211112211111111111111111111111", "positions_angstrom": [[1.449, 2.49, 9.608], [1.975, 8.225, 9.275], [0.545, 3.571, 8.753], [0.91, 0.223, 11.29], [10.314, 4.458, 9.876], [0.702, 2.661, 12.177], [7.741, 2.201, 13.782], [4.433, 6.752, 5.166], [5.133, 9.379, 5.662], [9.646, 1.66, 10.115], [4.772, 5.347, 9.404], [9.609, 5.642, 10.701], [6.356, 9.988, 15.352], [8.955, 9.348, 6.802], [1.756, 3.672, 12.928], [5.259, 4.156, 5.222], [10.493, 9.362, 11.267], [7.526, 9.667, 14.226], [10.304, 8.666, 12.732], [4.906, 2.007, 9.875], [8.36, 5.222, 11.669], [8.358, 6.497, 8.056], [4.335, 9.085, 10.848], [7.56, 2.755, 12.235], [2.247, 7.187, 18.929], [4.256, 7.725, 7.603], [8.932, 6.6, 9.562], [0.162, 6.214, 11.74], [6.817, 6.023, 7.979], [6.425, 5.935, 14.791], [9.064, 9.717, 10.57], [8.66, 9.15, 15.315], [5.755, 0.748, 9.345], [9.848, 2.943, 7.778], [9.446, 10.3, 8.016], [4.884, 7.612, 11.152], [4.066, 5.213, 5.6], [0.588, 1.752, 10.849], [5.896, 3.523, 7.632], [5.955, 1.586, 5.706], [10.474, 4.151, 5.489], [6.244, 3.152, 6.086], [1.408, 8.662, 7.839], [2.59, 8.597, 5.598], [10.284, 9.016, 5.877], [8.441, 7.936, 7.376], [7.188, 4.143, 11.537], [9.049, 2.86, 14.492], [6.064, 0.06, 6.32], [7.864, 3.404, 5.899], [1.165, 8.214, 6.306], [2.559, 4.74, 5.152], [1.379, 4.453, 7.655], [7.37, 0.954, 9.282], [3.592, 9.683, 12.172], [1.242, 4.994, 6.104], [0.971, 6.608, 6.135], [2.522, 6.668, 9.197], [3.177, 8.81, 13.472], [8.855, 0.397, 9.447], [5.55, 10.026, 10.383], [6.922, 4.037, 9.913], [9.262, 3.897, 6.564], [3.867, 6.323, 8.393], [3.2, 9.166, 9.685], [5.434, 0.229, 7.82], [4.122, 8.143, 6.005], [0.779, 8.318, 10.324], [6.134, 4.733, 8.693], [9.126, 5.378, 7.206], [7.634, 10.082, 6.163], [3.843, 5.244, 7.199], [2.317, 3.487, 19.632], [6.043, 8.073, 21.724], [6.042, 10.796, 21.531], [7.604, 9.758, 17.036], [9.543, 8.072, 21.723], [7.795, 5.586, 23.485], [10.141, 4.102, 15.611], [3.808, 4.706, 19.262], [9.545, 10.796, 21.531], [0.792, 3.146, 23.535], [9.543, 4.293, 23.112], [9.525, 3.192, 19.474], [4.295, 1.112, 18.259], [4.292, 5.587, 23.486], [9.541, 2.822, 21.723], [2.628, 9.04, 19.613], [4.292, 8.395, 23.538], [7.792, 3.145, 23.541], [8.025, 6.956, 15.225], [9.726, 2.808, 17.573], [5.832, 2.538, 17.866], [9.544, 9.542, 23.114], [0.794, 8.394, 23.537], [0.794, 0.337, 23.488], [9.991, 7.428, 18.256], [1.214, 7.029, 17.114], [2.553, 10.186, 17.965], [5.58, 9.885, 17.803], [0.628, 4.418, 19.603], [6.014, 5.355, 18.083], [0.771, 9.221, 20.11], [0.792, 5.587, 23.486], [2.544, 4.292, 23.112], [4.211, 6.33, 18.27], [7.761, 7.652, 19.965], [4.343, 2.272, 19.98], [7.793, 0.335, 23.488], [4.625, 7.632, 19.739], [8.419, 5.198, 16.435], [9.545, 5.546, 21.528], [7.892, 0.563, 13.514], [2.544, 10.795, 21.531], [6.044, 5.547, 21.53], [6.044, 2.822, 21.725], [7.365, 7.81, 17.074], [6.044, 4.293, 23.112], [7.792, 6.958, 22.012], [2.634, 9.715, 14.668], [4.048, 4.155, 16.082], [2.651, 2.423, 17.932], [2.544, 2.821, 21.723], [7.695, 2.144, 19.987], [4.293, 3.146, 23.538], [4.293, 1.706, 22.014], [6.16, 3.542, 19.503], [7.794, 8.394, 23.54], [2.542, 5.546, 21.529], [2.543, 9.542, 23.113], [0.905, 5.203, 16.795], [9.652, 10.147, 17.747], [0.792, 6.957, 22.011], [6.044, 9.543, 23.114], [0.792, 1.706, 22.013], [2.543, 8.073, 21.721], [4.293, 0.336, 23.489], [7.994, 4.499, 19.503], [0.707, 7.624, 15.305], [9.472, 8.978, 19.436], [7.674, 10.009, 19.132], [7.792, 1.707, 22.014], [4.292, 6.958, 22.012], [6.019, 9.239, 19.84], [2.307, 7.483, 13.049], [4.273, 3.705, 10.896], [4.234, 9.317, 15.951], [0.738, 1.85, 19.827], [6.487, 2.61, 14.695], [1.12, 2.5, 15.848], [9.461, 6.033, 14.271], [0.505, 7.018, 13.472], [1.02, 4.66, 14.0], [5.693, 6.85, 12.922], [5.762, 4.706, 12.096], [6.227, 4.162, 16.054], [7.285, 8.216, 13.495], [4.021, 1.141, 16.159], [3.43, 7.352, 16.747], [0.712, 1.166, 17.615], [4.298, 10.226, 19.864], [2.612, 4.399, 11.792], [8.11, 6.214, 18.353], [3.026, 2.665, 15.67], [2.878, 2.765, 13.775], [4.551, 8.159, 14.112]]}, "run_times": ["melt and quench of 2 cells with the learned potential PET-MAD, 64 runs (166 atoms): 2,061 to 5,567 s each on 4 vCPUs (AMD EPYC, Intel Xeon).", "r²SCAN relaxation in VASP, 128 runs (166 atoms): 935 to 7,889 s each on 16 vCPUs (AMD EPYC, Intel Xeon).", "HSE06 single point in VASP, 4 runs (166 atoms): 1,552 to 1,945 s each on 16 vCPUs (AMD EPYC)."]}